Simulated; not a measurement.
{"series": "The Σ9 (7 7 10)/(-1 -1 14)[1-10] asymmetric tilt boundary in bcc crystals", "what_changes": "the crystal", "about": "These values are gathered from the members' own records, and the series may have further members that aren't given here. A pair of members is compared in the methods that have both. The methods disagree on it if two put it in opposite orders, each by more than any stated margin, and it's otherwise too close to tell if one is within that margin. Signs are counted likewise. A percentage is null where the mean size is within the margin. Agreement between methods doesn't show that they're right.", "quantities": [{"quantity": "the boundary's energy, in J/m²", "methods_and_checks": ["DFT at 0 K in the DFT code, on the lowest form that a search with potentials found, but for any that was set aside. r²SCAN relaxed it, and PBEsol and RPBE are single points, scaled to their own bulk volumes. The parted faces keep the boundary's repeat, with no larger reconstruction, and may keep part of the boundary. This sort missed its lab check, of clean boundaries in metals. The median of three of our higher-energy boundaries stood for a polycrystal. The energies were measured hot, and ours are at 0 K. Works of separation are unchecked."], "members": [{"member": "Mo", "r²SCAN": 2.264, "PBEsol": 2.224, "RPBE": 2.019}, {"member": "Ta", "note": "With all its atoms free, the cleaved cell's thin grains or its second boundary changed, and r²SCAN's work of separation was 4.48 J/m². So the half of it around that boundary was held, which can leave the work a few per cent high. The grains are distorted even in their middles (an atom's neighbours lie up to 0.21 Å from their places), so the two boundaries interact. ", "r²SCAN": 1.433, "PBEsol": 1.503, "RPBE": 1.318}, {"member": "W", "r²SCAN": 2.905, "PBEsol": 2.794, "RPBE": 2.571}], "agreement": {"margin": 0.02, "all methods": {"on_each_member's_sign": {"agree": 3, "disagree": 0}, "on_each_pair's_order": {"agree": 3, "disagree": 0}}, "PBEsol against r²SCAN": {"on_each_member's_sign": {"agree": 3, "disagree": 0}, "on_each_pair's_order": {"agree": 3, "disagree": 0}, "mean_difference": -0.027, "mean_absolute_difference_as_percent_of_the_mean_size": 3.3, "mean_absolute_difference_in_changes_between_members_as_percent_of_their_mean_size": 12.3}, "RPBE against r²SCAN": {"on_each_member's_sign": {"agree": 3, "disagree": 0}, "on_each_pair's_order": {"agree": 3, "disagree": 0}, "mean_difference": -0.231, "mean_absolute_difference_as_percent_of_the_mean_size": 10.5, "mean_absolute_difference_in_changes_between_members_as_percent_of_their_mean_size": 14.9}}}, {"quantity": "the work of separation, in J/m²", "methods_and_checks": ["DFT at 0 K in the DFT code, on the lowest form that a search with potentials found, but for any that was set aside. r²SCAN relaxed it, and PBEsol and RPBE are single points, scaled to their own bulk volumes. The parted faces keep the boundary's repeat, with no larger reconstruction, and may keep part of the boundary. This sort missed its lab check, of clean boundaries in metals. The median of three of our higher-energy boundaries stood for a polycrystal. The energies were measured hot, and ours are at 0 K. Works of separation are unchecked."], "members": [{"member": "Mo", "r²SCAN": 4.42, "PBEsol": 4.72, "RPBE": 3.81}, {"member": "Ta", "note": "With all its atoms free, the cleaved cell's thin grains or its second boundary changed, and r²SCAN's work of separation was 4.48 J/m². So the half of it around that boundary was held, which can leave the work a few per cent high. The grains are distorted even in their middles (an atom's neighbours lie up to 0.21 Å from their places), so the two boundaries interact. ", "r²SCAN": 4.5, "PBEsol": 4.57, "RPBE": 3.85}, {"member": "W", "r²SCAN": 5.13, "PBEsol": 5.33, "RPBE": 4.46}], "agreement": {"margin": 0.04, "all methods": {"on_each_member's_sign": {"agree": 3, "disagree": 0}, "on_each_pair's_order": {"agree": 2, "disagree": 1}}, "PBEsol against r²SCAN": {"on_each_member's_sign": {"agree": 3, "disagree": 0}, "on_each_pair's_order": {"agree": 2, "disagree": 1}, "mean_difference": 0.19, "mean_absolute_difference_as_percent_of_the_mean_size": 4.1, "mean_absolute_difference_in_changes_between_members_as_percent_of_their_mean_size": 32.4}, "RPBE against r²SCAN": {"on_each_member's_sign": {"agree": 3, "disagree": 0}, "on_each_pair's_order": {"agree": 2, "disagree": 0, "too_close_to_tell": 1}, "mean_difference": -0.643, "mean_absolute_difference_as_percent_of_the_mean_size": 13.7, "mean_absolute_difference_in_changes_between_members_as_percent_of_their_mean_size": 8.5}}}, {"quantity": "the excess volume, in Å³/Å²", "methods_and_checks": ["DFT at 0 K in the DFT code, on the lowest form that a search with potentials found, but for any that was set aside. r²SCAN relaxed it, and PBEsol and RPBE are single points, scaled to their own bulk volumes. The parted faces keep the boundary's repeat, with no larger reconstruction, and may keep part of the boundary. This sort missed its lab check, of clean boundaries in metals. The median of three of our higher-energy boundaries stood for a polycrystal. The energies were measured hot, and ours are at 0 K. Works of separation are unchecked."], "members": [{"member": "Mo", "r²SCAN": 0.29}, {"member": "Ta", "note": "With all its atoms free, the cleaved cell's thin grains or its second boundary changed, and r²SCAN's work of separation was 4.48 J/m². So the half of it around that boundary was held, which can leave the work a few per cent high. The grains are distorted even in their middles (an atom's neighbours lie up to 0.21 Å from their places), so the two boundaries interact. ", "r²SCAN": 0.27}, {"member": "W", "r²SCAN": 0.35}]}]}